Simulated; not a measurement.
{"formula": "La4Pd7Au", "space_group": "P-1", "property": "electric field gradients and quadrupole couplings", "method": {"name": "r²SCAN", "program": "our DFT code", "known_error": "These runs use's own PAW data, which differ from the ground state's."}, "notes": ["The gradients are for atoms at rest. Vzz is the tensor's principal value of largest size. A coupling is the size of eQVzz/h, for the isotope's tabulated quadrupole moment Q (Stone, IAEA, INDC(NDS)-0833, 2021). A site's number counts its element's sites in the structure's order.", "Spin–orbit coupling is left out, which can move the gradients at and beside Au. In our tests it moved some heavy elements' by next to nothing, and Bi's in Bi₂Se₃ by over half."], "caution": "Some of these results are doubtful; see the notes after them.", "values": {"sites": {"La1": {"Vzz_1e21_V_per_m2": -5.36, "asymmetry": 0.72, "isotope": "139La", "quadrupole_coupling_size_MHz": 26.7, "highest_NQR_line_MHz": 5.41}, "La2": {"Vzz_1e21_V_per_m2": -7.3, "asymmetry": 0.9, "isotope": "139La", "quadrupole_coupling_size_MHz": 36.3, "highest_NQR_line_MHz": 7.12}, "Pd1": {"Vzz_1e21_V_per_m2": -13.0, "asymmetry": 0.61, "isotope": "105Pd", "quadrupole_coupling_size_MHz": 207, "highest_NQR_line_MHz": 58.4}, "Pd2": {"Vzz_1e21_V_per_m2": -17.6, "asymmetry": 0.59, "isotope": "105Pd", "quadrupole_coupling_size_MHz": 282, "highest_NQR_line_MHz": 79.8}, "Pd3": {"Vzz_1e21_V_per_m2": 16.9, "asymmetry": 0.14, "isotope": "105Pd", "quadrupole_coupling_size_MHz": 270, "highest_NQR_line_MHz": 80.6}, "Pd4": {"Vzz_1e21_V_per_m2": 15.0, "asymmetry": 0.77, "isotope": "105Pd", "quadrupole_coupling_size_MHz": 239, "highest_NQR_line_MHz": 65.5}, "Au": {"Vzz_1e21_V_per_m2": -36.3, "asymmetry": 0.29, "Vzz_axis": "at 38° to its shortest bond (to Pd)", "isotope": "197Au", "quadrupole_coupling_size_MHz": 481, "highest_NQR_line_MHz": 244}}}, "structure": {"cell": {"a": 5.742, "b": 5.868, "c": 8.315, "alpha": 72.12, "beta": 87.43, "gamma": 77.63}, "sites": [["La", "2i", 0.1488, 0.4527, 0.7916], ["La", "2i", 0.2579, 0.8885, 0.3562], ["Pd", "1a", 0, 0, 0], ["Pd", "2i", 0.2692, 0.3233, 0.456], ["Pd", "2i", 0.3059, 0.8909, 0.7412], ["Pd", "2i", 0.3389, 0.5545, 0.1183], ["Au", "1d", 0.5, 0, 0]], "relaxed_in": "r²SCAN", "starting_structure": "a calculated one from the Alexandria database"}, "ground_state": {"method": "r²SCAN", "program": "our DFT code", "energy_above_hull_meV_per_atom": 83, "magnetic_order": "none"}, "notes_on_the_results": {"notes": ["By Löwdin's projections in our DFT code, Au's d orbitals hold 9.63 electrons, and dxy + dx²−y² − (dxz + dyz)/2 − dz² is −0.02, with z along the axis of Vzz. These counts move charge from anions to cations, so they compare only between sites with like neighbours, and to about 0.03 electron. A positive imbalance makes Vzz more positive, but uneven p orbitals, which aren't counted, often outweigh it.", "The gradient at Pd1, Pd2, Pd3 and Pd4 is what is left of large parts that cancel. In our repeats of gradients over 0.3 × 10²¹ V/m² that passed our other checks, our DFT code's and VASP's sizes differed by over a quarter at 3 of 36 sites of Pd.", "The gradient at Au is less sure than the known error says. Those of linear gold(I) were 11 to 38% too small, and those of square-planar gold(III) up to 1.9 mm/s off, most of all where the measured one is near zero.", "At La1, La2, Pd1, Pd2, Pd3 and Pd4, a coarser mesh of k-points may change the gradient by up to a quarter, or by 0.04 × 10²¹ V/m² where it is small.", "Where the asymmetry is near 1, Vzz's sign and axis say little."]}, "run_times": {"this_property": ["Our DFT code, r²SCAN single point with electric field gradients (12 atoms, 847 k-points): 2.7 min on 16 vCPUs (Intel Xeon).", "Our DFT code, r²SCAN single point with electric field gradients on a coarser k-mesh as a check (12 atoms, 405 k-points): 46 s on 16 vCPUs (Intel Xeon).", "Our DFT code, r²SCAN single point (12 atoms, 405 k-points): 35 s on 16 vCPUs (AMD EPYC).", "Together these used 65 vCPU-minutes."]}}